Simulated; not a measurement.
{"formula": "Gd4O4(BO3)Cl", "space_group": "P2_1/c", "property": "Mössbauer parameters", "of": {"nucleus": "155Gd"}, "method": {"name": "r²SCAN", "program": "dft", "known_error": "In our tests its isomer shifts missed 17 measured ones by 0.02 mm/s on average, of a range of 0.7."}, "notes": ["The parameters are for atoms at rest. Velocities are for the γ ray of 86.5 keV. The coupling is eQVzz, for the ground level's tabulated quadrupole moment Q of +1270 mb (Stone, IAEA, INDC(NDS)-0833, 2021). A site's number counts its element's sites in the structure's order.", "The isomer shift is against a source in SmPd₃, from the density at the nucleus by a straight line that is fitted to the measured shifts of 17 sites. Thirteen of those sites are in closely related silicides, and none is in an oxide. In our tests on three metals, Vzz was 0.4 to 1.6 times the measured one.", "Spin–orbit coupling is left out, which can move the gradients at and beside Gd. In our tests it moved some heavy elements' by next to nothing, and Bi's in Bi₂Se₃ by over half.", "The gradients are those of the magnetic state, whose order, uneven filling of the orbitals or slight distortion can give a site a gradient or an asymmetry that the structure's symmetry forbids.", "Where the asymmetry is near 1, the signs and Vzz's axis say little.", "The remaining notes are on the crystal's structure and ground state.", "The gap in r²SCAN is typically 20 to 30% too narrow, by our tests.", "r²SCAN can choose the wrong magnetic order, or give one to a crystal that really has none."], "structure": {"cell": {"a": 8.747, "b": 8.135, "c": 12.479, "beta": 121.14}, "sites": [["Gd", "4e", 0.0745, 0.1376, 0.4212], ["Gd", "4e", 0.0807, 0.6176, 0.4122], ["Gd", "4e", 0.3002, 0.1262, 0.7811], ["Gd", "4e", 0.3187, 0.6143, 0.7807], ["B", "4e", 0.3679, 0.1302, 0.0867], ["O", "4e", 0.0403, 0.1224, 0.5969], ["O", "4e", 0.0694, 0.6225, 0.5922], ["O", "4e", 0.1769, 0.1169, 0.2811], ["O", "4e", 0.1924, 0.6369, 0.2757], ["O", "4e", 0.2785, 0.1144, 0.9585], ["O", "4e", 0.3847, 0.2155, 0.6359], ["O", "4e", 0.4283, 0.5059, 0.6615], ["Cl", "4e", 0.3836, 0.6441, 0.0348]], "relaxed_in": "r²SCAN", "starting_structure": "a calculated one from the Materials Project"}, "values": {"sites": {"Gd1": {"isomer_shift_mm_per_s": 0.55, "quadrupole_coupling_mm_per_s": 7.2, "Vzz_1e21_V_per_m2": 16.4, "asymmetry": 0.38, "Vzz_axis": "at 49° to its shortest bond (to O)"}, "Gd2": {"isomer_shift_mm_per_s": 0.53, "quadrupole_coupling_mm_per_s": 7.4, "Vzz_1e21_V_per_m2": 16.8, "asymmetry": 0.57, "Vzz_axis": "at 33° to its shortest bond (to O)"}, "Gd3": {"isomer_shift_mm_per_s": 0.52, "quadrupole_coupling_mm_per_s": 5.18, "Vzz_1e21_V_per_m2": 11.8, "asymmetry": 0.87, "Vzz_axis": "at 46° to its shortest bond (to O)"}, "Gd4": {"isomer_shift_mm_per_s": 0.52, "quadrupole_coupling_mm_per_s": 7.42, "Vzz_1e21_V_per_m2": 16.8, "asymmetry": 0.7, "Vzz_axis": "at 54° to its shortest bond (to O)"}}, "mean_isomer_shift_mm_per_s": 0.53}, "ground_state": {"method": "r²SCAN", "program": "dft", "energy_above_hull_meV_per_atom": 0, "magnetic_order": "antiferromagnetic"}, "notes_on_the_results": {"notes": ["No hyperfine field is given, since in our tests at Eu and Gd its contact part was 3 to 8 times the whole measured field."]}, "run_times": {"this_property": ["r²SCAN single point with electric field gradients (52 atoms, 60 k-points, spin-polarised): 5.3 min on 16 vCPUs (AMD EPYC)."]}}